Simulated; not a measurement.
{"formula": "MgZnSe2", "space_group": "P-4m2", "property": "a dopant's or impurity's charge states, levels and formation energy", "of": {"defect": "Er on Zn's site"}, "series": ["Guests on Zn's site in MgZnSe2 (P-4m2)", "Er on Zn's site in different crystals"], "results": {"r²SCAN+rVV10": {"method": {"name": "r²SCAN+rVV10 supercell at one k-point, searched from several starting structures in PBEsol, corrected for its size, and set against HSE06's band edges, with the energies of the states that are stable or nearly so from a larger supercell of 96 atoms, with the 4f electrons of Er held in the core, as many as Er³⁺ has", "program": "VASP 6.6.1 for the supercells and the alignment of the band edges, and our DFT code for the host's permittivities, gap in HSE06 and competing phases, with our own scripts for the search, the relaxations and the size correction", "known_error": "As it's run here, 16 levels of single donors were 0.12 eV from measured ones on average, or 39% of their mean depth. It gave no value for 4 more, which may be the harder ones. The tests of the method as it's run here weren't blind: the calculation, and our rules for which values count, were refined after results on those cases had been seen, though nothing was fitted to them. With earlier builds and no larger supercell, a blind test missed our pass mark on 20 donors, whose depths were 0.15 eV from measured ones on average (75% of the mean depth). Any level at which the 4f shell of Er gains or loses an electron is missing, and so is any charge that needs one. Formation energies were checked only for 8 interstitial 3d metals in Si, and were 0.43 eV (16%) from measured ones on average, and mostly too low.", "formation_energies": "They are VASP's, all raised by 0.07 eV, which is our DFT code's difference from it on single points at a charge of +1, each with its own elements. That is because VASP's PAW files here are lighter."}, "values": {"host_band_gap_in_HSE06_eV": 2.94, "stable_charges": [1, 0], "transition_levels": [{"charges": "+1/0", "rests_on": "a hydrogen-like model with r²SCAN's band mass", "above_valence_band_eV": 2.9, "below_conduction_band_eV": 0.04, "kind": "shallow donor"}], "formation_energy_with_fermi_level_at_valence_band_top_eV": {"+1": -3.62, "0": -0.71, "-1": 2.3}, "formation_energy_with_fermi_level_in_mid_gap_eV": -2.15, "growth_for_these_energies": {"chemical_potentials_from_elements_at_0_K_eV": {"Er": 0.0, "Zn": 0.0}}}, "bader_charges": {"method": "Bader's partition of r²SCAN+rVV10's density in our DFT code, on VASP's structures and spins, in units of e. They are usually much smaller than formal charges.", "by_the_cell's_charge": {"+1": {"guest": 1.87, "atom_that_it_replaces": 0.85, "nearest_neighbours": [{"element": "Se", "count": 4, "mean_charge": -1.34, "in_the_perfect_crystal": -1.25}]}}}, "second_code": {"method": "Our DFT code repeated the stable states in r²SCAN+rVV10 as single points on VASP's structures and spins, with its own PAW files and its own energies of the elements. It then searched each for a lower electronic state, with the spin free and the atoms held. The structures, the band edges, any change in a larger supercell and any hydrogen-like estimate are taken from the first calculation, so those aren't checked.", "formation_energy_from_the_elements_in_mid_gap": {"VASP_eV": -2.21, "dft_eV": -2.15, "difference_as_percent": 3.1}, "search_by_charge": {"+1": "It found no state more than 0.05 eV lower."}}}, "HSE06": {"method": {"name": "HSE06 supercell at one k-point, with the atoms relaxed from where r²SCAN+rVV10 left them after a search in PBEsol, and corrected for its size, with r²SCAN+rVV10's changes of energy in a larger supercell of 96 atoms, with the 4f electrons of Er held in the core, as many as Er³⁺ has", "program": "Our DFT code, after the semilocal runs in VASP 6.6.1, with our own scripts for the search, the relaxations and the size correction", "known_error": "As it's run here, 19 levels of single donors were 0.10 eV from measured ones on average, or 32% of their mean depth. It gave no value for 1 more, which may be the harder ones. The tests of the method as it's run here weren't blind: the calculation, and our rules for which values count, were refined after results on those cases had been seen, though nothing was fitted to them. With an earlier build of VASP, no larger supercell and the atoms held, a blind test missed our pass mark on 20 donors, whose depths were 0.13 eV from measured ones on average (59% of the mean depth). Any level at which the 4f shell of Er gains or loses an electron is missing, and so is any charge that needs one."}, "values": {"host_band_gap_eV": 2.94, "stable_charges": [1, 0], "transition_levels": [{"charges": "+1/0", "rests_on": "a hydrogen-like model with r²SCAN's band mass", "above_valence_band_eV": 2.9, "below_conduction_band_eV": 0.04, "kind": "shallow donor"}]}}, "DD-RSH-CAM": {"method": {"name": "DD-RSH-CAM supercell at one k-point, with the atoms relaxed from where r²SCAN+rVV10 left them after a search in PBEsol, and corrected for its size, with r²SCAN+rVV10's changes of energy in a larger supercell of 96 atoms, with the 4f electrons of Er held in the core, as many as Er³⁺ has", "program": "Our DFT code, after the semilocal runs in VASP 6.6.1, with our own scripts for the search, the relaxations and the size correction", "known_error": "As it's run here, 20 levels of single donors were 0.15 eV from measured ones on average, or 50% of their mean depth, and mostly too deep. The tests of the method as it's run here weren't blind: the calculation, and our rules for which values count, were refined after results on those cases had been seen, though nothing was fitted to them. With an earlier build of VASP, no larger supercell and the atoms held, a blind test missed our pass mark on 17 donors, whose depths were 0.19 eV from measured ones on average (79% of the mean depth). Any level at which the 4f shell of Er gains or loses an electron is missing, and so is any charge that needs one."}, "values": {"host_band_gap_eV": 3.75, "stable_charges": [1, -1], "further_charges_may_be_stable": true, "transition_levels": [{"charges": "+1/-1", "above_valence_band_eV": 3.6, "below_conduction_band_eV": 0.15}]}}}, "agreement": "The functionals r²SCAN+rVV10, HSE06 and DD-RSH-CAM agree that this defect can turn positive (a donor level), but not on whether it can also turn negative (an acceptor level): in r²SCAN+rVV10 and HSE06 it is stable at a charge of +1 and 0; in DD-RSH-CAM at +1 and −1. A level counts here however deep it is, and needn't dope the crystal. Further charges may be stable in DD-RSH-CAM. The one level that can be compared is (+1/0): r²SCAN+rVV10 and HSE06 make it shallow by the same hydrogen-like model, and differ by under 1% of the gap. These results aren't independent: the hybrids start from r²SCAN+rVV10's structures and spins, or from each other's, and try no other charge, and r²SCAN+rVV10 takes HSE06's band edges.", "formation_energy_from_the_elements_in_mid_gap": {"about": "The guest comes from its element at 0 K, and any atom that it replaces returns to its own, so no compound limits their chemical potentials. The Fermi level is in the middle of HSE06's gap, and each method has its own lowest charge there. The elements have r²SCAN's structures and magnetic orders in each method, but for weak moments and moves worth under 0.05 eV, and any change that r²SCAN found in a larger supercell is added in each. Unless it's noted otherwise, the r²SCAN and rev-vdW-DF2 values are VASP's, shifted by our DFT code's difference from it on single points in r²SCAN. The HSE06 value comes from the same code and supercells as its levels, with no dispersion forces. The rev-vdW-DF2 value comes from single points in VASP on r²SCAN's structures and spins, at each charge within 0.5 eV of the lowest in r²SCAN. HSE06's and rev-vdW-DF2's formation energies haven't been checked against measurements. The 4f electrons of Er are held in the core, in the metal too, which may move all these values alike by some tenths of an eV.", "r²SCAN+rVV10": {"program": "VASP, shifted towards our DFT code", "charge": 1, "energy_eV": -2.15}, "HSE06": {"program": "our DFT code", "charge": 1, "energy_eV": -1.95, "by_charge_with_fermi_level_at_valence_band_top_eV": {"+1": -3.42}}, "rev-vdW-DF2": {"program": "VASP, shifted towards our DFT code", "charge": 1, "energy_eV": -1.74}, "agreement": {"on_the_sign": "they agree", "spread_eV": 0.41, "spread_as_percent_of_the_mean_size": 21}}, "explaining_quantities": {"about": "These are for the first supercell, and the charges that came out stable, except those whose energy is only an estimate. Each functional relaxes from the last one's structure, and stops once it's predicted to gain under 8 meV more (16 in r²SCAN, after its first step), so distances may be a few hundredths of an Å off its own minimum, or still the last one's. One k-point can split bonds that should be equal, by as much as 6% for a soft centre in a narrow gap, and so a splitting of that size doesn't show a real distortion. A guest's move off its site may be false too. Orbitals are Kohn–Sham ones at the supercell's one k-point, which misses the band edges, and count from that functional's own valence-band top with no correction for the cell's charge, so they aren't transition levels. The nearest atoms needn't all be bonded.", "host_band_edges_on_r²SCAN+rVV10's_structure_with_the_mean_potentials_aligned": {"r²SCAN+rVV10": {"valence_band_top_eV": 0.0, "conduction_band_bottom_eV": 2.42}, "HSE06": {"valence_band_top_eV": -0.35, "conduction_band_bottom_eV": 2.6}}, "host_static_permittivity_in_r²SCAN_principal_values": [7.8, 8.1, 8.1], "r²SCAN+rVV10": {"moments_and_shares": "within VASP's atomic spheres", "nearest_atoms_of_the_replaced_atom_Å": {"Se": [2.47, 2.47, 2.47, 2.47]}, "by_charge": {"+1": {"no_atom_moved_in_this_functional": true, "nearest_atoms_Å": {"Se": [2.68, 2.68, 2.68, 2.68]}, "guest_off_its_site_Å": 0.01, "largest_move_of_a_host_atom_Å": 0.22, "the_cell's_moment_μB": 0, "highest_filled_orbital": {"eV": -0.29, "percent_on_the_guest": 0}, "lowest_empty_orbital": {"eV": 3.17, "percent_on_the_guest": 44}}}}, "HSE06": {"moments_and_shares": "Hirshfeld's and Voronoi's, in our DFT code", "nearest_atoms_of_the_replaced_atom_Å": {"Se": [2.47, 2.47, 2.47, 2.47]}, "by_charge": {"+1": {"no_atom_moved_in_this_functional": true, "nearest_atoms_Å": {"Se": [2.68, 2.68, 2.69, 2.69]}, "guest_off_its_site_Å": 0.01, "largest_move_of_a_host_atom_Å": 0.22, "the_cell's_moment_μB": 0, "highest_filled_orbital": {"eV": -0.32, "percent_on_the_guest": 0}, "lowest_empty_orbital": {"eV": 3.78, "percent_on_the_guest": 25}}}}, "DD-RSH-CAM": {"moments_and_shares": "Hirshfeld's and Voronoi's, in our DFT code", "nearest_atoms_of_the_replaced_atom_Å": {"Se": [2.48, 2.48, 2.48, 2.48]}, "by_charge": {"+1": {"no_atom_moved_in_this_functional": true, "nearest_atoms_Å": {"Se": [2.69, 2.69, 2.69, 2.69]}, "guest_off_its_site_Å": 0.01, "largest_move_of_a_host_atom_Å": 0.22, "the_cell's_moment_μB": 0, "highest_filled_orbital": {"eV": -0.33, "percent_on_the_guest": 0}, "lowest_empty_orbital": {"eV": 4.56, "percent_on_the_guest": 30}}, "-1": {"nearest_atoms_Å": {"Se": [2.7, 2.71, 2.71, 2.82], "Zn": [2.94]}, "guest_off_its_site_Å": 0.26, "largest_move_of_a_host_atom_Å": 1.36, "the_cell's_moment_μB": 0, "highest_filled_orbital": {"eV": 2.16, "percent_on_the_guest": 12}, "lowest_empty_orbital": {"eV": 4.75, "percent_on_the_guest": 9}}}}}, "structure": {"host": {"relaxed_in": "r²SCAN+rVV10", "relaxed_by": "our DFT code", "cell": {"a": 4.081, "c": 5.816}, "sites": [["Mg", "1a", 0, 0, 0], ["Zn", "1c", 0.5, 0.5, 0.5], ["Se", "2g", 0, 0.5, 0.2628]], "starting_structure": "an ordered model of a disordered alloy, made by putting other elements into a structure from the Materials Project or the Crystallography Open Database and relaxing it with the learned potential PET-OMat"}, "defect_in_r²SCAN+rVV10": {"supercell_vectors_Å": [[-4.081, -8.161, -5.816], [4.081, -8.161, 5.816], [-8.161, 4.081, 5.816]], "the_16_nearest_atoms_from_the_guest_by_charge_Å": {"+1": [["Se", 0.0, -2.21, 1.51], ["Se", 0.0, 2.22, 1.5], ["Se", -2.21, 0.0, -1.51], ["Se", 2.22, 0.01, -1.51], ["Zn", 0.01, -4.16, -0.05], ["Zn", -0.01, 4.17, -0.05], ["Mg", 2.1, -2.07, 2.96], ["Mg", 2.06, -2.09, -2.98], ["Zn", 4.18, 0.02, 0.05], ["Mg", 2.09, 2.09, 2.97], ["Mg", -2.1, -2.06, 2.98], ["Mg", -2.1, 2.08, 2.97], ["Zn", -4.19, 0.0, 0.0], ["Mg", -2.08, -2.08, -2.99], ["Mg", 2.07, 2.1, -2.99], ["Mg", -2.07, 2.09, -3.0]]}}}, "notes": {"on all the methods": ["Charges from +1 to −1 were calculated, in a supercell of 48 atoms whose images lie 10.8 Å apart. There, at one mean-value k-point, away from Γ, VASP relaxed 45 defect structures with PBEsol, and then, with r²SCAN+rVV10, the best at each charge that the defect held. A relaxation stops, often at its first step in the second functional, once it is predicted to gain under 4 meV more in the first or 8 meV in the second (16 after its first step), and that gain is counted. One that runs out of steps may have up to 50 meV left. The size correction (after Kumagai and Oba) uses a static permittivity of 7.8 to 8.1 by axis. Of the structures in PBEsol, 28 began from random distortions, at charges of +1, 0 and −1. Where PBEsol left other forms near the best there, the lowest few were relaxed in r²SCAN+rVV10 too. Last, five in PBEsol began from the best structure of a nearby charge. That stage found no clearly lower state that is counted.", "The 4f electrons of Er are held in the core, so any band edge, level or trapping that they would bring is left out.", "Only the nearest neighbours are listed, so longer bonds may be left out.", "Every value leaves out spin–orbit coupling, which in r²SCAN+rVV10 narrows the host's gap by 0.12 eV (5%).", "The host was relaxed with its symmetry kept. On a coarser k-mesh that both codes took, VASP's gap with the supercell's PAW files differs from our DFT code's in HSE06 by −0.015 eV (−0.5%), and in DD-RSH-CAM by −0.023 eV (−0.6%).", "DD-RSH-CAM's share of exact exchange comes from the electronic permittivity in r²SCAN, and wasn't made self-consistent. Fitted to the screening in the random-phase approximation on r²SCAN's bands, its inverse range is 1.19 Å⁻¹.", "The search can still miss a lower structure. In 91 settled defects of a random sample, twelve further random starting structures at each charge that they held lowered the least energy at some Fermi level by over 0.1 eV in 11, in r²SCAN's first supercell. The median of those falls was 0.4 eV (17% of the gap), and the largest 1.9 eV. Counting unstable charges too, 27 of 424 states fell by over 0.1 eV. This record's values include no such further random structures.", "To scale any error here, 0.1 eV is 3.4% of this crystal's gap in HSE06. The tests and other runs of ours that the methods' notes cite mostly used earlier builds of the programs."], "on r²SCAN+rVV10": ["Aligned by the mean electrostatic potential, HSE06's valence-band top lies 0.35 eV below r²SCAN+rVV10's, and its conduction-band bottom 0.18 eV above r²SCAN+rVV10's, whose gap is 2.42 eV with the supercell's settings. Unless it is said below, a deep level stays put while those edges move, so its depth changes by that edge's shift.", "With r²SCAN+rVV10, VASP also relaxed the states that are stable or nearly so in a larger supercell, of 96 atoms whose images lie 14.2 Å apart, and corrected them likewise. That changed their energies by +0.02 eV at +1, −0.01 eV at 0 and +0.04 eV at −1. The results include those changes, while the structures are the first cell's. Any other charge takes the change of the nearest one that was repeated. Counting from the valence-band top, the first cell alone gave (+1/0) shallow, about 0.038 eV from the conduction-band bottom by a hydrogen-like model.", "The level (+1/0) is shallow: no deeper state of its electron was found by a search that began in PBEsol, and a hydrogen-like model with a calculated band mass of 0.18 free-electron masses binds it by roughly 0.038 eV. No negative state was found to be stable in the gap (though the crossing (+1/−1) lies only 0.02 eV inside the conduction band).", "At a charge of +1, it has 4 Se at 2.68 Å, where Zn had 4 Se at 2.46 Å.", "At a charge of −1 it or the atoms near it can rearrange, but the best such structure that was found misses being stable by 0.07 eV where it comes nearest: it has 4 Se at 2.68 to 2.80 Å and 1 Zn at 2.83 Å, where Zn had 4 Se at 2.46 Å, and lies 0.3 Å off the site, and one Zn atom has moved 1.5 Å towards the defect's site.", "HSE06 often makes so wide a gap too narrow, by a few tenths of an eV or, in the widest, by over 2 eV, so levels may lie further from one edge or both than is given, and one just inside the true gap may be missed. The edges' error also passes into the formation energies of charged states, and of those with a shallow or localised carrier.", "The formation energies count from the elements at 0 K, and not from a real growth, since a compound that limits that is held out so that predictions can be checked on it. So they don't tell how readily the defect forms, and may be below zero."], "on HSE06": ["Our DFT code then relaxed the perfect cell and four of the defect's structures in HSE06, on the same lattice but without dispersion forces. The perfect cell's atoms moved by up to 0.01 Å, which gained 0.00 eV, and the defect's structures were given the same moves beforehand. The valence-band top and the gap of 2.94 eV are HSE06's by our DFT code for the crystal's own cell, whose atoms were relaxed likewise, but on a k-mesh and with its symmetry kept. That hardly changed the gap.", "At each structure's end our DFT code searched for a lower electronic state, with the net spin free. The atoms were held in that search, so it can miss a state that is lower only once they have moved. For the states that count it found none more than 0.03 eV lower.", "With r²SCAN+rVV10, VASP also relaxed the states that are stable or nearly so in a larger supercell, of 96 atoms whose images lie 14.2 Å apart, and corrected them likewise. That changed their energies by +0.02 eV at +1, −0.01 eV at 0 and +0.04 eV at −1. HSE06 wasn't run in that cell, and its energies at those charges are given the same changes. Any other charge takes the change of the nearest one that was repeated.", "As the Fermi level rises through the gap, the defect's charge goes from +1 to 0. (+1/0) is shallow: no deeper state of its electron was found, and a hydrogen-like model with a calculated band mass of 0.18 free-electron masses binds it by roughly 0.038 eV. No negative state was found to be stable in the gap (though the crossing (+1/−1) lies only 0.12 eV inside the conduction band).", "Counting from the valence-band top, the study from r²SCAN+rVV10's energies, in the same gap, has (+1/0) shallow, about 0.038 eV from the conduction-band bottom by a hydrogen-like model.", "At a charge of +1, it has 4 Se at 2.68 Å, where Zn had 4 Se at 2.47 Å.", "At a charge of −1 it can rearrange, but the best such structure that was found misses being stable by 0.27 eV where it comes nearest: it has 4 Se at 2.70 to 2.83 Å and 1 Zn at 2.88 Å, where Zn had 4 Se at 2.47 Å, and lies 0.3 Å off the site, and one Zn atom has moved 1.4 Å towards the defect's site.", "The defect's own relaxation in HSE06 gained 0.00 eV at +1, 0.23 eV at 0 and 0.01 eV at −1.", "A shallow level's depth isn't the hybrid's own, since the model takes the mass and permittivity that the study in r²SCAN used. HSE06 often makes so wide a gap too narrow, by a few tenths of an eV or, in the widest, by over 2 eV, so levels may lie further from one edge or both than is given, and one just inside the true gap may be missed."], "on DD-RSH-CAM": ["Our DFT code then relaxed the perfect cell and four of the defect's structures in DD-RSH-CAM, on the same lattice but without dispersion forces. The perfect cell's atoms moved by up to 0.02 Å, which gained 0.04 eV, and the defect's structures were given the same moves beforehand. The valence-band top and the gap of 3.75 eV are DD-RSH-CAM's by our DFT code for the crystal's own cell, whose atoms were relaxed likewise, but on a k-mesh and with its symmetry kept. That widened the gap by 0.01 eV. DD-RSH-CAM's share of exact exchange falls from 100% at short range to 19% at long range, which is the inverse of the crystal's electronic permittivity, and is half way between at 0.4 Å.", "At each structure's end our DFT code searched for a lower electronic state, with the net spin free. The atoms were held in that search, so it can miss a state that is lower only once they have moved. For the states that count it found none more than 0.03 eV lower.", "With r²SCAN+rVV10, VASP also relaxed the states that are stable or nearly so in a larger supercell, of 96 atoms whose images lie 14.2 Å apart, and corrected them likewise. That changed their energies by +0.02 eV at +1, −0.01 eV at 0 and +0.04 eV at −1. DD-RSH-CAM wasn't run in that cell, and its energies at those charges are given the same changes. Any other charge takes the change of the nearest one that was repeated.", "As the Fermi level rises through the gap, the defect's charge goes from +1 to −1. (+1/−1) lies 3.60 eV above the valence-band top and 0.15 eV below the conduction-band bottom. It takes more than one electron at once, but there the charge 0 lies 0.06 eV higher, so near that a negative U isn't shown.", "Counting from the valence-band top, the study from r²SCAN+rVV10's energies, in HSE06's gap of 2.9 eV, has (+1/0) shallow, about 0.038 eV from the conduction-band bottom by a hydrogen-like model.", "At a charge of +1, it has 4 Se at 2.69 Å, where Zn had 4 Se at 2.47 Å. At a charge of −1, it has 4 Se at 2.70 to 2.82 Å and 1 Zn at 2.94 Å, where Zn had 4 Se at 2.47 Å, and lies 0.3 Å off the site, and one Zn atom has moved 1.4 Å towards the defect's site.", "The defect's own relaxation in DD-RSH-CAM gained 0.00 eV at +1, 0.29 eV at 0 and 0.03 eV at −1.", "The following capture's numbers are only for information, and aren't settled, since one of its two states isn't counted as stable. At a charge of −1 the defect can capture a hole from the valence-band top, which frees 3.54 eV. The atoms then move, by 11.5 amu^½ Å in mass-weighted distance, and give 0.93 eV to phonons, so the emission peaks at 2.61 eV. Of that relaxation, 0.11 eV is the correction for the cell's size, mostly for the ions' polarisation beyond it. The motion and its forces are only those within the cell. By the forces that set off that motion, the phonons' mean energy is 22 meV, and so the Huang–Rhys factor is 42. That makes the band 0.34 eV wide at half its height in the cold, and 0.53 eV at 300 K. The two states' parabolas cross 1.8 eV up, which is the classical barrier to capture without light. Any error in DD-RSH-CAM's gap passes into these energies. This capture is at the level (0/−1), 3.54 eV above the valence-band top and 0.21 eV below the conduction-band bottom. That isn't among the levels above, since the state at a charge of 0 misses being stable by 0.06 eV where it comes nearest. In that state, with one unpaired electron and 33% of the atoms' spin on one Er, it has 4 Se at 2.68 to 2.81 Å, where Zn had 4 Se at 2.47 Å, and lies 0.4 Å off the site.", "This Er has its usual valence at a charge of +1, so at −1 the last electrons may be trapped on the host's atoms beside it."]}, "run_times": ["HSE06 single point, with a search for lower states, in our DFT code (48 atoms): 231 s on 8 vCPUs (AMD EPYC).", "HSE06 relaxation, with a search for lower states, in our DFT code, 6 runs (48 atoms): 162 to 1,032 s each on 8 vCPUs (AMD EPYC, Intel Xeon).", "HSE06 band edges of the host in our DFT code, 2 runs (4 atoms): 8 s each on 16 vCPUs (AMD EPYC).", "HSE06 relaxation of the host's own cell in our DFT code (4 atoms): 27 s on 8 vCPUs (Intel Xeon).", "DD-RSH-CAM single point, with a search for lower states, in our DFT code, 2 runs (48 atoms): 499 to 574 s each on 8 vCPUs (AMD EPYC, Intel Xeon).", "DD-RSH-CAM relaxation, with a search for lower states, in our DFT code, 7 runs (48 atoms): 266 to 2,032 s each on 8 vCPUs (AMD EPYC, Intel Xeon).", "DD-RSH-CAM band edges of the host in our DFT code, 2 runs (4 atoms): 11 s each on 16 vCPUs (AMD EPYC).", "DD-RSH-CAM relaxation of the host's own cell in our DFT code (4 atoms): 16 s on 8 vCPUs (Intel Xeon).", "HSE06 single point of a reference in our DFT code, 2 runs (2 atoms): 21 to 30 s each on 8 vCPUs (AMD EPYC).", "r²SCAN+rVV10 single point, with a search for lower states, in our DFT code, 2 runs (48 atoms): 41 to 45 s each on 8 vCPUs (AMD EPYC).", "r²SCAN+rVV10 single point of a reference in our DFT code, 2 runs (2 atoms): 4 to 5 s each on 8 vCPUs (AMD EPYC)."]}